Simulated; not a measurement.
{"step": "O2* → 2 O*", "face": "Ir(100)", "about": "Part of a network of reactions for the thermal atomic layer deposition of Ir on itself. The slab was cut from the crystal at rev-vdW-DF2's lattice (a = 3.859 Å), and is 7.7 Å thick, with its lowest 60% of atoms held. In rev-vdW-DF2 its surface energy is 22% above that of the lowest face that was tried, (111). In rev-vdW-DF2's tests of this slab with Cl, CO and an adatom, a finer k-mesh than the energies' moved an energy of adsorption by up to 0.009 eV (0.5%), a wider cell (where the site was the same) by 0.02 eV (0.9%), and more held layers by 0.06 eV (3.3%), where the percentages are of those energies' mean size. This face is as it was cut. A real clean Ir(100) takes on a denser, nearly hexagonal top layer, which many adsorbates undo, and which wasn't calculated.", "method": "Plane-wave PAW DFT in our DFT code. rev-vdW-DF2 made the structures and vibrations, from starts that learned potentials proposed, and r²SCAN+rVV10, optB88-vdW and RPBE are single points on those structures. optB88-vdW is close kin to rev-vdW-DF2, so their agreement shows little, and RPBE has no dispersion, so it binds large fragments too weakly. A star marks what is adsorbed. Each fragment is alone in its cell on a clean face, where a film that grows is crowded and rough. Energies are electronic, with no zero-point energy unless they say so. The slab is Ir80, with its lowest 48 atoms held, in a cell of 1.19 nm² by 22.5 Å, with a dipole correction. Its k-mesh is 2×2 shifted for structures and 3×3 shifted for energies, which are extrapolated from a Gaussian smearing of 0.2 eV. Each energy had a search for lower electronic states. rev-vdW-DF2's also tested for a magnet, and the other methods have spin only where it found one. Wavenumbers are with the slab held still, so by the reduced mass the stretch of a bond to one of its atoms is too low, by up to about half where that atom is much the lighter. Reactants and products are each at their lowest found, and apart, from runs that aren't among those timed here. For a metal complex that any cycle doses, a whole silane, H2, O2, O3 and N2O, that is only among the forms in which it lands from the gas. Free molecules and solids were relaxed in rev-vdW-DF2 too, in cells and meshes of their own, and each method has one cutoff for them and the slab. Atoms count as bonded within 1.22 times the sum of their covalent radii plus 0.1 Å, and hollows of different stacking aren't told apart.", "search": "The learned potential PET-MAD began 18 scans and 40 guesses with the bonds half made, and refined the lowest, which it also tried at 24 other places. Another learned potential climbed from 32 copies of the lowest tops. DFT tried 2 of the lowest paths, and a lower one may exist. Moves between sites and conformers are taken to be faster than the step. One calculator jumped between all these structures, which is the likely cause of any warning on its trajectory's energy.", "known_errors": ["Against 15 barriers of small molecules on Ru, Rh, Ir and NiAl, derived from measurements (three are those of functionals that match molecular beams, one of them RPBE), the mean absolute error was 0.41 eV (46% of the mean size) in rev-vdW-DF2, 0.50 (55%) in r²SCAN+rVV10, 0.35 (39%) in optB88-vdW and 0.16 (18%) in RPBE. On average rev-vdW-DF2 put the 7 from the gas 0.56 eV (77%) too low, the 5 splittings on the surface 0.29 eV (31%) too low and the 3 recombinations 0.28 eV (22%) too high. In rev-vdW-DF2, 29 differences between them of over 0.2 eV (0.87 on average) were 58% off, and 86% had the right sign. So rev-vdW-DF2 missed our pass mark (0.2 eV and 25%, with differences under 50% off and 85% right in sign). RPBE met it. Trends between faces are barely tested. No measured case had a halogen, a precursor or a large ligand, or was on Mo or a silicide.", "A random 162 steps were searched again on PET-MAD alone, about three times as hard and from another seed. In rev-vdW-DF2 its top was over 0.1 eV lower (about 14% of a typical barrier) in 24, and that much higher in 11. Only 10 of the lower ones were converged saddles that lead to the products, and those were at most 0.5 eV lower.", "As a test of the program alone, VASP made r²SCAN+rVV10 single points on the same structures for 1099 steps of smaller fragments without spin. Its barriers differed from our DFT code's by a mean 0.004 eV (0.6% of their mean size), and by at most 0.03."], "outcome": "The top is a saddle that was converged on DFT's forces, with a negative curvature along its mode. DFT relaxations from its two sides gave the structures before and after it. Those could stop at 0.05 eV/Å, so either may be a shelf and no true minimum.", "top_above_the_reactants_eV": {"rev-vdW-DF2": 0.08, "r²SCAN+rVV10": 0.14, "optB88-vdW": 0.06, "RPBE": 0.08, "range": "0.08 eV, of values near zero (0.08 eV without RPBE)"}, "top_above_the_free_molecule_eV": {"rev-vdW-DF2": -1.92, "r²SCAN+rVV10": -1.8, "optB88-vdW": -1.96, "RPBE": -1.24, "range": "0.72 eV, 42% of their mean size (0.16 eV without RPBE)", "signs": "agree"}, "reaction_energy_eV": {"rev-vdW-DF2": -2.23, "r²SCAN+rVV10": -2.42, "optB88-vdW": -2.26, "RPBE": -2.06, "range": "0.36 eV, 16% of their mean size (0.19 eV without RPBE)", "signs": "agree"}, "rates": {"about": "By transition-state theory, at kT/h over the highest in free energy of the top and the two sides, with no tunnelling, diffusion or count of equivalent paths. Where two fragments meet, a constant is per site, and is to be multiplied by both coverages. The adsorbate's atoms vibrate harmonically on a rigid slab, with imaginary modes and those under 50 cm⁻¹ raised to that, which understates the entropy of what is loosely bound.", "°C": [200, 300, 400], "forward": {"rev-vdW-DF2_zero_point_change_to_the_top_eV": -0.03, "rev-vdW-DF2_prefactor_over_the_top_at_300_°C_per_s": "8.2e+12", "log10_rate_constant_per_s": {"rev-vdW-DF2": [12.4, 12.5, 12.6], "r²SCAN+rVV10": [11.7, 11.9, 12.1], "optB88-vdW": [12.6, 12.7, 12.8], "RPBE": [12.3, 12.5, 12.6], "range": [0.9, 0.8, 0.7], "range_without_RPBE": [0.9, 0.8, 0.7]}}, "backward": {"rev-vdW-DF2_zero_point_change_to_the_top_eV": -0.03, "rev-vdW-DF2_prefactor_over_the_top_at_300_°C_per_s": "8.9e+12", "log10_rate_constant_per_s": {"rev-vdW-DF2": [-11.4, -7.1, -4.1], "r²SCAN+rVV10": [-14.1, -9.3, -6.0], "optB88-vdW": [-11.5, -7.2, -4.2], "RPBE": [-9.6, -5.6, -2.8], "range": [4.5, 3.7, 3.2], "range_without_RPBE": [2.7, 2.2, 1.9]}}, "from_the_gas": {"about": "Of an ideal gas that is trapped at every collision, and then either leaves or takes this step, on 15 sites a nm².", "collisions_per_site_and_s_at_10_Pa": [14000.0, 13000.0, 12000.0], "log10_chance_per_collision": {"rev-vdW-DF2": [0.0, 0.0, 0.0], "r²SCAN+rVV10": [0.0, 0.0, 0.0], "optB88-vdW": [0.0, 0.0, 0.0], "RPBE": [0.0, 0.0, 0.0], "range": [0.0, 0.0, 0.0], "range_without_RPBE": [0.0, 0.0, 0.0]}}}, "in_rev-vdW-DF2": {"apart": {"O2*": "O to 1 Ir (×2)", "O*": "O to 2 Ir"}, "along_the_path": {"before": {"eV_against_the_top_on_the_structures_mesh": -0.08, "parting_O1–O2_Å": 1.4, "bonded": "O to 1 Ir (×2)"}, "top": {"eV_against_the_top_on_the_structures_mesh": 0.0, "parting_O1–O2_Å": 1.61, "bonded": "O to 1 Ir (×2)"}, "after": {"eV_against_the_top_on_the_structures_mesh": -0.74, "parting_O1–O2_Å": 2.94, "bonded": "O to 1 Ir (×2)"}}, "at_the_top": {"bonds_to_the_slab_Å": {"O1–Ir(s)": [1.87], "O2–Ir(s)": [1.87]}, "own_bonds_Å": {"O1–O2": 1.61}, "bader_charge_e": -0.82, "bader_charges_e": {"O1": -0.41, "O2": -0.41}, "work_function_eV": {"clean": 5.81, "with_it": 6.04}, "d_band_centre_of_the_bonded_atoms_when_clean_eV": -2.02, "largest_move_of_a_slab_atom_Å": 0.15, "wavenumbers_cm-1": "447i 114 236 297 567 602", "structure_Å": "O1 0.00 0.00 1.89; O2 0.00 1.61 1.90; Ir(s) 0.00 -0.62 0.13; Ir(s) 0.00 2.23 0.13"}}, "doubts": ["Some of these results are doubtful; see the notes after them."], "notes_on_the_results": {"doubts": ["On PET-MAD the molecule broke as it landed in 34 of 40 tries, so it probably also has a faster way to split than this one."]}, "run_times": ["a search for a fragment's poses with the learned potential PET-MAD (82 atoms): 270 s on 16 vCPUs (Intel Xeon).", "a search for a step's saddles with the learned potential PET-MAD (82 atoms): 604 s on 16 vCPUs (Intel Xeon).", "rev-vdW-DF2 search for a saddle and its ends in our DFT code, with the learned potential PET-MAD choosing the steps (82 atoms): 571 s on 16 vCPUs (AMD EPYC).", "rev-vdW-DF2 relaxation of a slab in our DFT code (80 atoms): 58 s on 16 vCPUs (Intel Xeon).", "rev-vdW-DF2 single point on a slab in our DFT code, with a search for lower electronic states, 3 runs (80 to 82 atoms): 42 to 414 s each on 16 vCPUs (AMD EPYC).", "r²SCAN+rVV10 single point on a slab in our DFT code, with a search for lower electronic states, 2 runs (80 to 82 atoms): 184 to 281 s each on 16 vCPUs (AMD EPYC, Intel Xeon).", "optB88-vdW single point on a slab in our DFT code, with a search for lower electronic states, 2 runs (80 to 82 atoms): 54 to 99 s each on 16 vCPUs (AMD EPYC, Intel Xeon).", "RPBE single point on a slab in our DFT code, with a search for lower electronic states, 2 runs (80 to 82 atoms): 42 to 84 s each on 16 vCPUs (AMD EPYC, Intel Xeon).", "searches for saddles and their ends with a learned potential, and not DFT (82 atoms): 12 s on one shared H100.", "rev-vdW-DF2 force constants of an adsorbate by finite differences in our DFT code (82 atoms): 323 s on 16 vCPUs (Intel Xeon)."]}